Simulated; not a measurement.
{"formula": "La2I5", "space_group": "P2_1/m", "property": "a calculation that gave no result", "of": {"calculation": "magnetocrystalline anisotropy", "settings": {"functional": "r2SCAN", "self-consistent": false}}, "method": {"name": "magnetocrystalline anisotropy, for the crystal as relaxed in r²SCAN+rVV10", "program": "dft"}, "notes": ["The remaining notes are on the crystal's structure and ground state.", "r²SCAN+rVV10 can choose the wrong magnetic order, or give one to a crystal that really has none."], "caution": "The crystal's structure or ground state is in some doubt; see the notes after the results.", "structure": {"cell": {"a": 8.665, "b": 4.431, "c": 14.588, "beta": 90.15}, "sites": [["La", "2e", 0.0797, 0.25, 0.3416], ["La", "2e", 0.5867, 0.25, 0.8415], ["I", "2e", 0.1424, 0.25, 0.1193], ["I", "2e", 0.1632, 0.25, 0.7264], ["I", "2e", 0.4535, 0.25, 0.321], ["I", "2e", 0.6498, 0.25, 0.0711], ["I", "2e", 0.8053, 0.25, 0.5085]], "relaxed_in": "r²SCAN+rVV10", "starting_structure": "a measured one from the Crystallography Open Database"}, "ground_state": {"method": "r²SCAN+rVV10", "program": "dft", "energy_above_hull_meV_per_atom": 0, "magnetic_order": "antiferromagnetic", "kind_of_order_is_decided_in_this_method": false}, "notes_on_the_results": {"notes": ["The anisotropy is not settled, since second variation couldn't be solved, and self-consistent runs alone aren't made for an order of so low a symmetry. The finest k-mesh has 18 points, with a smearing of 0.05 eV.", "The remaining notes are on the crystal's structure and ground state.", "The magnetic order is undecided, since the lowest states are too close to rank with confidence.", "The gap depends on the order: in r²SCAN+rVV10 and on the same k-points, another state, with a net moment of 1.0 μB per formula unit, has a gap that is 0.19 eV narrower.", "In r²SCAN+rVV10, a gap as narrow as this crystal's is often half the real one, or less."]}, "run_times": {"this_calculation": ["r²SCAN single point with force-theorem magnetic anisotropy, stopped by an error (28 atoms, 18 k-points, spin-polarised): 5.0 min on 16 vCPUs (AMD EPYC).", "r²SCAN single point (28 atoms, 18 k-points, spin-polarised): 51 s on 16 vCPUs (AMD EPYC).", "pymatgen, Ewald sums of magnetic dipoles: 1 s on 4 vCPUs (Intel Xeon).", "Together these used 94 vCPU-minutes."]}}